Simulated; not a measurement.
{"series": "Exchange of hydroxide, oxide or water for H₂O₂, to give M(V) with 3 × peroxide, at a net charge of −1", "what_changes": "the element M", "about": "These values are gathered from the members' own records, and the series may have further members that aren't given here. A pair of members is compared in the methods that have both. The methods disagree on it if two put it in opposite orders, each by more than any stated margin, and it's otherwise too close to tell if one is within that margin. Signs are counted likewise. A percentage is null where the mean size is within the margin. Agreement between methods doesn't show that they're right.", "quantities": [{"quantity": "log₁₀ K of exchange, with 12 outer waters", "methods_and_checks": ["Single points in def2-TZVPD and SMD water, with any CCSD(T) in a local approximation (DLPNO) and near its basis limit, on B3LYP-D4's structures and vibrations of the lowest forms that a learned potential proposed, at 25 °C. Any CCSD(T) has ωB97M-V's outer waters. All methods share their arrangements, which scatter by about 6 kJ/mol a solute, so small differences between members may be chance. We found too few measured constants of this sort to check it. As a rough guide, this is the check of our binding constants. Against 553 binding constants that were measured, or follow from measured constants, ωB97M-V's values with 12 outer waters were 2.5 powers of ten off on average (50% of their mean size), with a mean error of +1.8.", {"for": ["V", "Nb", "Ta"], "about": "The local approximation can err more for a metal's oxo ions than for other species. On seven such reactions it was within 0.04 eV of canonical CCSD(T) for four, and off by 1.0, 2.2 and 2.3 powers of ten for the rest, the last being for HMnO₄'s pKa with no outer waters, which it puts at −2.0 against the canonical −4.3 (about 50% off)."}], "members": [{"member": "V", "note": "[VO(O₂)₂(H₂O)]⁻ + H₂O₂ ⇌ [VO(H₂O₂)(O₂)₂]⁻ + H₂O.", "ωB97M-V": -3.8, "PBE0-D3(BJ)": -3.2, "r²SCAN-D4": -2.8, "CCSD(T)": -4.4}, {"member": "As", "note": "[AsO₂(HO₂)₂]⁻ + H₂O₂ + H₂O ⇌ [As(HO₂)₃(OH)₃]⁻.", "ωB97M-V": -0.6, "PBE0-D3(BJ)": -3.2, "r²SCAN-D4": 0.4, "CCSD(T)": -6.9}, {"member": "Nb", "note": "[NbO(O₂)₂(H₂O)₂]⁻ + H₂O₂ ⇌ [Nb(O₂)₃(H₂O)₂]⁻ + H₂O.", "ωB97M-V": 3.1, "PBE0-D3(BJ)": 2.3, "r²SCAN-D4": 3.6, "CCSD(T)": 3.8}, {"member": "Sb", "note": "[Sb(HO₂)₂(OH)₄]⁻ + H₂O₂ ⇌ [Sb(HO₂)₃(OH)₃]⁻ + H₂O.", "ωB97M-V": -1.2, "PBE0-D3(BJ)": -1.7, "r²SCAN-D4": -1.0, "CCSD(T)": -1.0}, {"member": "Ta", "note": "[Ta(O₂)₂(OH)₂(H₂O)]⁻ + H₂O₂ ⇌ [Ta(O₂)₃(H₂O)₂]⁻ + H₂O.", "ωB97M-V": 3.2, "PBE0-D3(BJ)": 4.1, "r²SCAN-D4": 4.4, "CCSD(T)": 5.6}], "agreement": {"margin": 0.5, "all methods": {"on_each_member's_sign": {"agree": 4, "disagree": 0, "too_close_to_tell": 1}, "on_each_pair's_order": {"agree": 7, "disagree": 2, "too_close_to_tell": 1}}, "PBE0-D3(BJ) against ωB97M-V": {"on_each_member's_sign": {"agree": 5, "disagree": 0}, "on_each_pair's_order": {"agree": 7, "disagree": 1, "too_close_to_tell": 2}, "mean_difference": -0.48, "mean_absolute_difference_as_percent_of_the_mean_size": 45.4, "mean_absolute_difference_in_changes_between_members_as_percent_of_their_mean_size": 45.9}, "r²SCAN-D4 against ωB97M-V": {"on_each_member's_sign": {"agree": 4, "disagree": 0, "too_close_to_tell": 1}, "on_each_pair's_order": {"agree": 9, "disagree": 0, "too_close_to_tell": 1}, "mean_difference": 0.78, "mean_absolute_difference_as_percent_of_the_mean_size": 32.8, "mean_absolute_difference_in_changes_between_members_as_percent_of_their_mean_size": 13.7}, "CCSD(T) against ωB97M-V": {"on_each_member's_sign": {"agree": 5, "disagree": 0}, "on_each_pair's_order": {"agree": 7, "disagree": 2, "too_close_to_tell": 1}, "mean_difference": -0.72, "mean_absolute_difference_as_percent_of_the_mean_size": 85.7, "mean_absolute_difference_in_changes_between_members_as_percent_of_their_mean_size": 102.2}}}, {"quantity": "log₁₀ K of exchange, with no outer waters", "methods_and_checks": ["Single points in def2-TZVPD and SMD water, with any CCSD(T) in a local approximation (DLPNO) and near its basis limit, on B3LYP-D4's structures and vibrations of the lowest forms that a learned potential proposed, at 25 °C. Each species' form was chosen by ωB97M-V, allowing for outer waters, and so needn't be its lowest without them, or in another method. We found too few measured constants of this sort to check it. As a rough guide, this is the check of our binding constants. Against 553 binding constants that were measured, or follow from measured constants, ωB97M-V's values with no outer waters were 9.3 powers of ten off on average (185% of their mean size), with a mean error of +9.3.", {"for": ["V", "Nb", "Ta"], "about": "The local approximation can err more for a metal's oxo ions than for other species. On seven such reactions it was within 0.04 eV of canonical CCSD(T) for four, and off by 1.0, 2.2 and 2.3 powers of ten for the rest, the last being for HMnO₄'s pKa with no outer waters, which it puts at −2.0 against the canonical −4.3 (about 50% off)."}], "members": [{"member": "V", "note": "[VO(O₂)₂(H₂O)]⁻ + H₂O₂ ⇌ [VO(H₂O₂)(O₂)₂]⁻ + H₂O.", "ωB97M-V": -3.9, "PBE0-D3(BJ)": -4.0, "r²SCAN-D4": -3.4, "LC-ωPBE-D3(BJ)": -4.3, "CCSD(T)": -4.5}, {"member": "As", "note": "[AsO₂(HO₂)₂]⁻ + H₂O₂ + H₂O ⇌ [As(HO₂)₃(OH)₃]⁻.", "ωB97M-V": -3.1, "PBE0-D3(BJ)": -3.7, "r²SCAN-D4": -0.5, "LC-ωPBE-D3(BJ)": -4.5, "CCSD(T)": -9.4}, {"member": "Nb", "note": "[NbO(O₂)₂(H₂O)₂]⁻ + H₂O₂ ⇌ [Nb(O₂)₃(H₂O)₂]⁻ + H₂O.", "ωB97M-V": 3.0, "PBE0-D3(BJ)": 2.7, "r²SCAN-D4": 4.7, "LC-ωPBE-D3(BJ)": 2.4, "CCSD(T)": 3.7}, {"member": "Sb", "note": "[Sb(HO₂)₂(OH)₄]⁻ + H₂O₂ ⇌ [Sb(HO₂)₃(OH)₃]⁻ + H₂O.", "ωB97M-V": -1.9, "PBE0-D3(BJ)": -1.9, "r²SCAN-D4": -1.0, "LC-ωPBE-D3(BJ)": -2.4, "CCSD(T)": -1.8}, {"member": "Ta", "note": "[Ta(O₂)₂(OH)₂(H₂O)]⁻ + H₂O₂ ⇌ [Ta(O₂)₃(H₂O)₂]⁻ + H₂O.", "ωB97M-V": -1.2, "PBE0-D3(BJ)": -1.7, "r²SCAN-D4": -0.2, "LC-ωPBE-D3(BJ)": -2.1, "CCSD(T)": 1.2}], "agreement": {"margin": 0.5, "all methods": {"on_each_member's_sign": {"agree": 3, "disagree": 1, "too_close_to_tell": 1}, "on_each_pair's_order": {"agree": 6, "disagree": 1, "too_close_to_tell": 3}}, "PBE0-D3(BJ) against ωB97M-V": {"on_each_member's_sign": {"agree": 5, "disagree": 0}, "on_each_pair's_order": {"agree": 8, "disagree": 0, "too_close_to_tell": 2}, "mean_difference": -0.3, "mean_absolute_difference_as_percent_of_the_mean_size": 11.5, "mean_absolute_difference_in_changes_between_members_as_percent_of_their_mean_size": 10.2}, "r²SCAN-D4 against ωB97M-V": {"on_each_member's_sign": {"agree": 3, "disagree": 0, "too_close_to_tell": 2}, "on_each_pair's_order": {"agree": 8, "disagree": 0, "too_close_to_tell": 2}, "mean_difference": 1.34, "mean_absolute_difference_as_percent_of_the_mean_size": 51.1, "mean_absolute_difference_in_changes_between_members_as_percent_of_their_mean_size": 31.8}, "LC-ωPBE-D3(BJ) against ωB97M-V": {"on_each_member's_sign": {"agree": 5, "disagree": 0}, "on_each_pair's_order": {"agree": 8, "disagree": 0, "too_close_to_tell": 2}, "mean_difference": -0.76, "mean_absolute_difference_as_percent_of_the_mean_size": 29.0, "mean_absolute_difference_in_changes_between_members_as_percent_of_their_mean_size": 15.3}, "CCSD(T) against ωB97M-V": {"on_each_member's_sign": {"agree": 4, "disagree": 1}, "on_each_pair's_order": {"agree": 9, "disagree": 1}, "mean_difference": -0.74, "mean_absolute_difference_as_percent_of_the_mean_size": 77.1, "mean_absolute_difference_in_changes_between_members_as_percent_of_their_mean_size": 119.1}}}, {"quantity": "the product's shortest bond from the centre to that ligand, in Å", "methods_and_checks": ["B3LYP-D4 in C-PCM water, with no outer waters. Each species' form was chosen by ωB97M-V, allowing for outer waters, and so needn't be its lowest without them, or in another method."], "members": [{"member": "V", "note": "In [VO(H₂O₂)(O₂)₂]⁻.", "B3LYP-D4": 1.84}, {"member": "As", "note": "In [As(HO₂)₃(OH)₃]⁻.", "B3LYP-D4": 1.905}, {"member": "Nb", "note": "In [Nb(O₂)₃(H₂O)₂]⁻.", "B3LYP-D4": 1.983}, {"member": "Sb", "note": "In [Sb(HO₂)₃(OH)₃]⁻.", "B3LYP-D4": 2.058}, {"member": "Ta", "note": "In [Ta(O₂)₃(H₂O)₂]⁻.", "B3LYP-D4": 1.993}]}]}